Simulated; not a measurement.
{"defect": "interstitial O", "place": "5.1 Å into the monoclinic HfO₂ from interface 2, monoclinic HfO₂(001) over amorphous SiO₂", "stack": "monoclinic HfO₂(001) on amorphous SiO₂", "series": ["interstitial O in a stack of monoclinic HfO₂(001) on amorphous SiO₂, by its depth at interface 2, monoclinic HfO₂(001) over amorphous SiO₂"], "model": "The clean cell has 267 atoms and is 11.5 × 11.6 Å in the plane. It repeats 13 Å of monoclinic HfO₂ and 14 Å of amorphous SiO₂, with no vacuum. The periodic stack has 13 Å of monoclinic HfO₂(001), at its own lattice, and 14 Å of amorphous SiO₂, with two abrupt interfaces and no hydrogen. The glass was melted and quenched between the crystal's faces, with springs to keep the crystal whole, on the learned potential NEP89, and then annealed on the learned potential PET-MAD, while a restraint kept the layers from polarising along the normal. This one was chosen from 8 that r²SCAN relaxed, by their energies, gaps, built-in fields and odd coordinations. r²SCAN aged it by keeping whichever of 377 local disturbances lowered it, and relaxed its atoms and its period. It is one model of many possible local structures.", "method": "Plane-wave PAW DFT in our DFT code, with waves that fade out about a cutoff of 510 eV and end at 561, the one k-point (¼, ¼, ¼) and 0.01 eV of Gaussian smearing. The meta-GGA r²SCAN and the screened hybrid HSE06 each relaxed all the atoms, at a fixed lattice. The learned potential PET-MAD, which knows no charge, relaxed 76 starts near this site and proposed 32 forms. Rough neutral single points, and then the relaxed states' orbitals, suggested which charges could be stable with the Fermi level between about -0.2 and 5.9 eV on HSE06's scale below. No charge past ±4 was tried, nor past ±2 in a cell that differs from the clean one only by an O atom or an added H. r²SCAN relaxed the likeliest forms, and some that were built by rule, with the charge +2, +1, 0, −1 or −2. In each charge that it held, it also relaxed any new form among the lowest two that another learned potential found from those forms and 32 or more distortions. That search had two rounds, whose starts and forms are counted together, repeats included. The second had more and other distortions, and handed up to twice as many forms to r²SCAN. In the end each charge's Gaussian was moved across the layers from the defect's centre, by its fitted dipole over that charge and by 4 Å at most. The dipole was fitted again there, and that correction is the one used unless it gave a lower energy. The forms were then ranked again. HSE06 relaxed the lowest of them and further starts, with the charge +2, +1, 0, −1 or −2. Each charge's lowest state was then solved again, in every functional, with a free spin and a search for lower electronic states. A charge counts only if it stays at the defect. Its periodic images are removed by this study's own solution of Komsa and Pasquarello's model, with a Gaussian charge and a fitted dipole between layers of calculated permittivity, lined up at the far atoms. As a check, HSE06 relaxed each state again in a cell of twice the area, without that search. A layer's band edges are calculated apart, in the same functional on a k-mesh, and lined up by the potential at its inner atoms. They are the bulk material's, and lack a thin layer's confinement, though a monolayer's are those of the lone sheet. A crystal's have r²SCAN's shift from spin–orbit coupling, which nothing else has, and a glass's lie in the tails of its bands. No energy has vibrations or temperature.", "known_errors": "Against 10 measured levels of dangling bonds at Si and SiC under SiO₂, HSE06 was 0.58 eV off on average (28% of the gap). That failed our check, as it did no better between like cases than predicting no change. On Si its +1/0 levels were on average 0.31 eV too low (28%), and its 0/−1 levels 0.13 eV too high (12%). On SiC those of a C adatom over a second-layer C, which may not be the measured centre, were 2.01 eV too high (62%). Against 46 measured levels of main-group defects in bulk crystals, placed in the middle of such stacks' channels, HSE06 gave a value for 43, and was 0.13 eV off on average (7% of the gap). That missed our marks, but beat predicting no change between like cases. Against 24 measured levels of transition metals placed likewise, HSE06 was 0.18 eV off on average (13% of the gap). That passed our check. Against 9 measured levels in insulators, which are less surely assigned, HSE06 gave a value for 7, and was 0.54 eV off on average (8% of the insulator's calculated gap), mostly too low. That missed our marks, but beat predicting no change between like cases. Against 36 measured valence offsets at insulators, HSE06 was 0.73 eV off on average (36% of their size), mostly too low. That missed our marks, but beat predicting no change between like cases. HSE06's isotropic hyperfine couplings were a median of 22% from 9 measured ones. That missed our marks, but beat predicting no change between like cases. This stack's HSE06 barrier for holes from monoclinic HfO₂ into amorphous SiO₂, as a mean over its interfaces, is 0.44 eV (43%) under the median of 2 laboratories' measurements. A 4×4 k-mesh moved r²SCAN's formation energies of seven defects by up to 0.03 eV (about 1%) in a stack on Si that is 12 Å wide, and a Si vacancy's by 0.18 eV (about 5%) in one of 11 Å. The search for forms had one round unless the method says two, and it can miss a lower one, above all in a glass. After one round, a harder search put some charge over 0.1 eV lower in r²SCAN in 18 of 70 random defects, by 0.55 eV on average (19% of those formation energies) and up to 1.3. After two, a third round did so in 8 of 50 others, by 0.47 eV on average (23% of those formation energies) and up to 1.0. A state with fewer than two unpaired electrons had our DFT code's light search for lower electronic states, and its standard one lowered none of 180 such states. In 139 defects, VASP's r²SCAN levels on the same structures differed by 0.02 eV on average (0.8% of the first layer's HSE06 gap).", "notes": ["In HSE06's charge +2 two separate pairs of anions have bonded to each other (O56–O97 and O84–O268). A neutral interstitial makes one such peroxide, and the second takes the two holes. A level that makes it may be the stack's own, and the search reaches it beside only some defects.", "In HSE06's charge 0, −1 and −2 the added atom has displaced one of the stack's own, which leaves O55 as the interstitial. The place given is that one's, but the near atoms are centred on the added atom."], "conventions": "Edges, levels and orbitals count from each functional's own valence edge of monoclinic HfO₂, where that layer comes nearest to the defect. A formation energy has the Fermi level there, and exchanges atoms with O₂ molecules. Atoms keep their numbers in the clean stack. The near atoms' places count from the defect's centre, with z across the layers. Each is at its periodic image nearest that, so a bond may cross the cell's edge. An IAO charge is an atom's charge in our DFT code's intrinsic atomic orbitals. A distortion includes any shift of whole layers against each other, which so small a cell can exaggerate.", "band_edges_eV": {"HSE06": {"monoclinic HfO₂": {"valence": 0.0, "conduction": 5.68}, "amorphous SiO₂": {"valence": -0.56, "conduction": 6.91}}, "HISS": {"monoclinic HfO₂": {"valence": 0.0, "conduction": 6.51}, "amorphous SiO₂": {"valence": -0.64, "conduction": 7.9}}, "TASK": {"monoclinic HfO₂": {"valence": 0.0, "conduction": 5.51}, "amorphous SiO₂": {"valence": -0.49, "conduction": 8.01}}, "r²SCAN": {"monoclinic HfO₂": {"valence": 0.0, "conduction": 4.58}, "amorphous SiO₂": {"valence": -0.47, "conduction": 5.9}}, "G₀W₀ from HSE06, in the bulk crystal, on HSE06's scale, with no like correction to the defect's levels": {"known_error": "G₀W₀'s edges aren't shown to be better than the hybrids'. It has no vertex terms or vibrations, its gap of Si is 1.41 eV, or 26% over the 1.12 measured at room temperature, and a start from r²SCAN made seven crystals' gaps 6 to 15% narrower.", "monoclinic HfO₂": {"valence": -0.84, "conduction": 5.76}}}, "lowest held charges as the Fermi level rises through the gap of monoclinic HfO₂": {"HSE06": ["+2", "0", "−2"], "HISS": ["+2", "0", "−2"], "TASK": ["+2", "+1", "0", "−2"], "r²SCAN": ["+2", "+1", "0", "−2"]}, "charge_transition_levels": [{"charges": "+2/+1", "eV": {"HSE06": 1.13, "HISS": 1.7, "TASK": 0.09, "r²SCAN": 0.12}, "against monoclinic HfO₂": {"in the gap": ["HSE06", "HISS", "TASK", "r²SCAN"]}, "in_HSE06": {"both_charges_can_be_the_lowest": false, "mass_weighted_distortion_angstrom_root_u": 9.3, "note": "The two charges differ in their bonds, so the distortion and any relaxation energy include that rebonding, which may have a barrier.", "from the edges of monoclinic HfO₂, eV": {"over_valence": 1.13, "under_conduction": 4.55}, "from the edges of amorphous SiO₂, eV": {"over_valence": 1.69, "under_conduction": 5.78}, "at the fixed atoms of charge +2": {"vertical_level_eV": 5.54, "relaxation_energy_eV": 4.42}, "eV in a cell of twice the area": 1.05}}, {"charges": "+2/0", "eV": {"HSE06": 0.97, "HISS": 1.42, "TASK": 0.23, "r²SCAN": 0.16}, "against monoclinic HfO₂": {"in the gap": ["HSE06", "HISS", "TASK", "r²SCAN"]}, "in_HSE06": {"both_charges_can_be_the_lowest": true, "mass_weighted_distortion_angstrom_root_u": 18.3, "note": "The two charges differ in their bonds, so the distortion and any relaxation energy include that rebonding, which may have a barrier.", "from the edges of monoclinic HfO₂, eV": {"over_valence": 0.97, "under_conduction": 4.71}, "from the edges of amorphous SiO₂, eV": {"over_valence": 1.53, "under_conduction": 5.94}, "eV in a cell of twice the area": 0.9}}, {"charges": "+1/0", "eV": {"HSE06": 0.81, "HISS": 1.14, "TASK": 0.37, "r²SCAN": 0.19}, "against monoclinic HfO₂": {"in the gap": ["HSE06", "HISS", "TASK", "r²SCAN"]}, "in_HSE06": {"both_charges_can_be_the_lowest": false, "mass_weighted_distortion_angstrom_root_u": 17.9, "note": "The two charges differ in their bonds, so the distortion and any relaxation energy include that rebonding, which may have a barrier.", "from the edges of monoclinic HfO₂, eV": {"over_valence": 0.81, "under_conduction": 4.88}, "from the edges of amorphous SiO₂, eV": {"over_valence": 1.37, "under_conduction": 6.1}, "at the fixed atoms of charge +1": {"vertical_level_eV": 2.64, "relaxation_energy_eV": 1.83}, "eV in a cell of twice the area": 0.76}}, {"charges": "0/−1", "eV": {"HSE06": 2.17, "HISS": 2.78, "TASK": 1.35, "r²SCAN": 1.18}, "against monoclinic HfO₂": {"in the gap": ["HSE06", "HISS", "TASK", "r²SCAN"]}, "in_HSE06": {"both_charges_can_be_the_lowest": false, "note": "The two charges differ in their bonds, so the distortion and any relaxation energy include that rebonding, which may have a barrier.", "from the edges of monoclinic HfO₂, eV": {"over_valence": 2.17, "under_conduction": 3.52}, "from the edges of amorphous SiO₂, eV": {"over_valence": 2.73, "under_conduction": 4.74}, "eV in a cell of twice the area": 2.2}}, {"charges": "0/−2", "eV": {"HSE06": 1.93, "HISS": 2.49, "TASK": 1.19, "r²SCAN": 1.1}, "against monoclinic HfO₂": {"in the gap": ["HSE06", "HISS", "TASK", "r²SCAN"]}, "in_HSE06": {"both_charges_can_be_the_lowest": true, "note": "The two charges differ in their bonds, so the distortion and any relaxation energy include that rebonding, which may have a barrier.", "from the edges of monoclinic HfO₂, eV": {"over_valence": 1.93, "under_conduction": 3.75}, "from the edges of amorphous SiO₂, eV": {"over_valence": 2.5, "under_conduction": 4.98}, "eV in a cell of twice the area": 1.98}}, {"charges": "−1/−2", "eV": {"HSE06": 1.7, "HISS": 2.2, "TASK": 1.02, "r²SCAN": 1.02}, "against monoclinic HfO₂": {"in the gap": ["HSE06", "HISS", "TASK", "r²SCAN"]}, "in_HSE06": {"both_charges_can_be_the_lowest": false, "mass_weighted_distortion_angstrom_root_u": 3.9, "from the edges of monoclinic HfO₂, eV": {"over_valence": 1.7, "under_conduction": 3.98}, "from the edges of amorphous SiO₂, eV": {"over_valence": 2.26, "under_conduction": 5.21}, "at the fixed atoms of charge −1": {"vertical_level_eV": 3.47, "relaxation_energy_eV": 1.77}, "at the fixed atoms of charge −2": {"vertical_level_eV": 0.34, "relaxation_energy_eV": 1.36}, "eV in a cell of twice the area": 1.75}}], "U = E(q+1) + E(q−1) − 2E(q), in eV, by q": {"+1": {"HSE06": -0.32, "HISS": -0.55, "TASK": 0.28, "r²SCAN": 0.07}, "0": {"HSE06": 1.36, "HISS": 1.64, "TASK": 0.98, "r²SCAN": 1.0}, "−1": {"HSE06": -0.47, "HISS": -0.58, "TASK": -0.32, "r²SCAN": -0.16}}, "charge_states": [{"charge": "+2", "formation_energy_eV": {"HSE06": -0.4, "HISS": -1.36, "r²SCAN": 1.01}, "in_HSE06": {"net_spin_moment_mu_B": 0, "atoms": [{"atom": "O268", "bonds_angstrom": {"O84": 1.453, "Hf25": 2.211, "Hf15": 2.222, "Hf29": 2.687}, "bond_angles_degrees": [69.0, 70.4, 107.7, 111.3, 135.3, 139.5], "iao_charge": -0.41}, {"atom": "Hf44", "bonds_angstrom": {"O191": 1.898, "O135": 2.075, "O118": 2.084, "O121": 2.101, "O104": 2.215, "O149": 2.245}, "iao_charge": 1.57, "iao_charge_in_the_clean_stack": 1.54}, {"atom": "O97", "bonds_angstrom": {"O56": 1.444, "Hf35": 2.096, "Hf38": 2.157}, "bond_angles_degrees": [77.5, 108.4, 159.1], "iao_charge": -0.41, "iao_charge_in_the_clean_stack": -0.76}], "new_bonds_angstrom": {"Hf15–O268": 2.22, "Hf25–O268": 2.21, "Hf29–O268": 2.69, "O56–O97": 1.44, "O84–O268": 1.45}, "broken_bonds_angstrom": {"Hf44–O97": 2.94}, "largest_move_of_a_host_atom_angstrom": {"within 5 Å": 0.74, "beyond": 0.7}, "included_correction_for_periodic_images_eV": 0.07, "near_atoms_angstrom": {"O56": [0.42, 0.2, 0.45], "O268": [-0.39, -0.07, -1.79], "O97": [0.66, 0.42, 1.85], "Hf25": [-0.43, 1.91, -0.79], "Hf29": [1.01, -1.86, -0.35], "Hf35": [-1.23, -0.48, 1.86], "O78": [-1.88, 1.3, 0.85], "O81": [-0.12, -2.15, 1.45], "O51": [-0.76, -2.54, -1.1], "O84": [-0.05, 0.97, -2.74], "O69": [2.28, -0.77, -1.71], "O62": [-2.68, -1.2, 0.56], "O79": [2.71, -1.0, 0.84], "O63": [-2.34, 1.59, -1.75], "O68": [-0.37, 3.41, 0.66], "Hf38": [2.79, 0.65, 2.14], "O85": [2.36, 2.53, 1.48], "O118": [-1.51, 1.0, 3.47], "Hf15": [-1.86, -0.01, -3.45], "O104": [0.0, 3.19, 3.25], "O191": [0.62, -0.42, 4.63], "O121": [2.19, 1.6, 3.91], "Hf44": [0.2, 1.43, 4.57], "O149": [-1.28, 0.74, 6.11], "O135": [0.49, 3.04, 5.85]}}, "change of HSE06's formation energy in a cell of twice the area, eV": 0.08, "higher_forms_without_the_electronic_search": {"r²SCAN": [{"eV_higher": 0.24, "net_spin_moment_mu_B": 0, "new_bonds_angstrom": {"Hf15–O268": 2.59, "Hf29–O268": 2.31, "O51–O268": 1.45, "O56–O268": 1.5}}, {"eV_higher": 0.34, "net_spin_moment_mu_B": 0, "new_bonds_angstrom": {"Hf25–O268": 2.06, "Hf29–O268": 2.07, "Hf35–O268": 2.13, "Hf38–O56": 2.17, "Hf44–O56": 2.35, "O56–O97": 1.48, "O97–O191": 1.46}, "broken_bonds_angstrom": {"Hf25–O56": 3.78, "Hf29–O56": 3.64, "Hf38–O97": 3.02}}, {"eV_higher": 0.4, "net_spin_moment_mu_B": 0, "new_bonds_angstrom": {"Hf15–O51": 2.5, "Hf20–O268": 2.26, "Hf21–O268": 2.14, "Hf29–O268": 2.23, "O51–O268": 1.48, "O56–O97": 1.48}, "broken_bonds_angstrom": {"Hf20–O51": 3.0, "Hf21–O51": 3.08, "Hf44–O97": 2.9}}]}}, {"charge": "+1", "formation_energy_eV": {"HSE06": 0.73, "HISS": 0.33, "r²SCAN": 1.13}, "in_HSE06": {"net_spin_moment_mu_B": 1, "atoms": [{"atom": "O268", "bonds_angstrom": {"O84": 1.343, "Hf15": 2.164, "Hf29": 2.679}, "bond_angles_degrees": [78.5, 129.2, 151.4], "iao_charge": -0.12}], "new_bonds_angstrom": {"Hf15–O268": 2.16, "Hf29–O268": 2.68, "O84–O268": 1.34}, "largest_move_of_a_host_atom_angstrom": {"within 5 Å": 0.23, "beyond": 0.08}, "hirshfeld_spins": {"O268": 0.53, "O84": 0.21, "O100": 0.12, "O56": 0.09}, "hyperfine_couplings_MHz": [{"atom": "O268", "isotope": "O-17", "isotropic": -49.8, "principal_values": [-262.8, 55.6, 57.8]}, {"atom": "O84", "isotope": "O-17", "isotropic": -24.3, "principal_values": [-108.3, 15.2, 20.2]}, {"atom": "O100", "isotope": "O-17", "isotropic": -20.6, "principal_values": [-63.7, 0.8, 0.9]}, {"atom": "O56", "isotope": "O-17", "isotropic": -21.2, "principal_values": [-54.8, -4.5, -4.1]}], "localised_orbitals": [{"eV": 2.15, "spin": "down", "filling": 0.0, "share_on_the_near_atoms": 0.95, "largest_shares": {"O268": 0.5, "O84": 0.2, "O100": 0.11, "O56": 0.08}}], "included_correction_for_periodic_images_eV": 0.03, "near_atoms_angstrom": {"O56": [0.06, 0.03, 0.02], "Hf25": [-0.41, 1.9, -0.68], "Hf29": [0.96, -1.81, -0.34], "Hf35": [-1.05, -0.36, 1.82], "O268": [-0.28, -0.4, -2.25], "O78": [-1.9, 1.38, 0.88], "O81": [-0.12, -2.16, 1.42], "O97": [0.69, 0.33, 2.61], "O84": [0.02, 0.82, -2.74], "O51": [-0.78, -2.57, -1.14], "O79": [2.65, -0.97, 0.86], "O69": [2.29, -0.74, -1.72], "O62": [-2.7, -1.19, 0.54], "O63": [-2.23, 1.48, -1.75], "O68": [-0.36, 3.45, 0.66], "Hf38": [2.68, 0.67, 2.22], "O85": [2.24, 2.5, 1.45], "Hf15": [-1.98, -0.02, -3.53]}}, "change of HSE06's formation energy in a cell of twice the area, eV": 0.0, "higher_forms_without_the_electronic_search": {"HSE06": [{"eV_higher": 0.03, "net_spin_moment_mu_B": 1, "new_bonds_angstrom": {"Hf25–O268": 2.31, "Hf29–O268": 2.17, "Hf35–O268": 2.36, "Hf38–O56": 2.52, "O56–O268": 1.35}, "broken_bonds_angstrom": {"Hf29–O56": 3.0, "Hf35–O56": 2.84}}], "r²SCAN": [{"eV_higher": 0.03, "net_spin_moment_mu_B": 1, "new_bonds_angstrom": {"Hf15–O268": 2.5, "Hf29–O268": 2.2, "O51–O268": 1.39}}, {"eV_higher": 0.33, "net_spin_moment_mu_B": 1, "new_bonds_angstrom": {"Hf25–O268": 2.22, "Hf29–O268": 2.34, "O56–O268": 1.42}}]}}, {"charge": "0", "formation_energy_eV": {"HSE06": 1.54, "HISS": 1.48, "r²SCAN": 1.32}, "in_HSE06": {"net_spin_moment_mu_B": 0, "atoms": [{"atom": "O268", "bonds_angstrom": {"Hf25": 2.041, "Hf29": 2.072, "Hf35": 2.14}, "bond_angles_degrees": [102.3, 108.3, 148.1], "iao_charge": -0.76}, {"atom": "Hf5", "bonds_angstrom": {"O112": 2.035, "O128": 2.043, "O212": 2.059, "O223": 2.209, "O110": 2.212, "O251": 2.249, "O95": 2.325}, "iao_charge": 1.6, "iao_charge_in_the_clean_stack": 1.58}, {"atom": "O239", "bonds_angstrom": {"Si187": 1.631, "Si159": 1.638}, "bond_angles_degrees": [138.9], "iao_charge": -0.91, "iao_charge_in_the_clean_stack": -0.89}, {"atom": "Hf25", "bonds_angstrom": {"O268": 2.041, "O63": 2.05, "O84": 2.138, "O68": 2.15, "O78": 2.17, "O56": 2.183, "O71": 2.195}, "iao_charge": 1.52, "iao_charge_in_the_clean_stack": 1.56}, {"atom": "O55", "bonds_angstrom": {"O56": 1.448, "Hf28": 2.19, "Hf19": 2.312, "Hf14": 2.36}, "bond_angles_degrees": [68.5, 70.0, 103.1, 107.0, 128.3, 149.3], "iao_charge": -0.4, "iao_charge_in_the_clean_stack": -0.76}, {"atom": "Hf29", "bonds_angstrom": {"O51": 2.039, "O268": 2.072, "O81": 2.11, "O69": 2.168, "O70": 2.174, "O76": 2.188, "O79": 2.228}, "iao_charge": 1.54, "iao_charge_in_the_clean_stack": 1.54}, {"atom": "O56", "bonds_angstrom": {"O55": 1.448, "Hf28": 2.174, "Hf25": 2.183, "Hf19": 2.233}, "bond_angles_degrees": [71.2, 74.4, 105.3, 110.5, 119.6, 144.2], "iao_charge": -0.39, "iao_charge_in_the_clean_stack": -0.76}, {"atom": "Hf35", "bonds_angstrom": {"O97": 2.033, "O81": 2.057, "O106": 2.092, "O268": 2.14, "O78": 2.155, "O62": 2.249, "O118": 2.258}, "iao_charge": 1.54, "iao_charge_in_the_clean_stack": 1.54}], "new_bonds_angstrom": {"Hf5–O95": 2.32, "Hf14–O55": 2.36, "Hf19–O56": 2.23, "Hf25–O268": 2.04, "Hf28–O56": 2.17, "Hf29–O268": 2.07, "Hf35–O268": 2.14, "O55–O56": 1.45}, "broken_bonds_angstrom": {"Hf5–O239": 3.17, "Hf25–O55": 3.16, "Hf29–O56": 4.01, "Hf35–O56": 4.62}, "largest_move_of_a_host_atom_angstrom": {"within 5 Å": 2.83, "beyond": 0.79}, "included_correction_for_periodic_images_eV": 0.0, "near_atoms_angstrom": {"O268": [0.0, 0.0, 0.0], "Hf25": [-0.62, 1.8, -0.75], "Hf29": [0.95, -1.81, -0.34], "Hf35": [-1.07, -0.37, 1.82], "O78": [-1.96, 1.35, 0.9], "O81": [-0.15, -2.18, 1.43], "O84": [-0.13, 0.81, -2.58], "O97": [0.67, 0.33, 2.61], "O56": [1.51, 2.07, -1.14], "O51": [-0.79, -2.5, -1.16], "O69": [2.2, -0.74, -1.74], "O79": [2.62, -0.95, 0.85], "O62": [-2.75, -1.21, 0.58], "O63": [-2.41, 1.53, -1.7], "O68": [-0.4, 3.41, 0.66], "Hf38": [2.66, 0.69, 2.2], "O85": [2.23, 2.51, 1.43], "Hf19": [1.88, 1.12, -3.13], "O118": [-1.57, 1.07, 3.48], "O70": [1.83, -3.52, 0.68], "O76": [1.49, -3.23, -1.91], "O106": [-2.36, -1.35, 3.13], "O71": [-0.75, 3.64, -1.94], "O55": [1.95, 3.15, -2.01], "Hf28": [3.36, 2.91, -0.35], "O95": [0.96, 2.6, -4.31], "O110": [-2.58, 1.81, -4.27], "O128": [-0.75, 0.35, -5.26], "Hf14": [0.63, 4.55, -3.37], "O112": [-1.19, 3.96, -4.42], "Hf5": [-0.93, 2.35, -5.64], "O212": [0.69, 2.28, -6.91], "O223": [-2.67, 1.76, -6.87], "Si187": [0.73, 0.97, -7.91], "O251": [-1.42, 4.15, -6.9], "O239": [-0.82, 0.71, -8.35], "Si159": [-2.23, 1.53, -8.44]}}, "change of HSE06's formation energy in a cell of twice the area, eV": -0.05, "higher_forms_without_the_electronic_search": {"r²SCAN": [{"eV_higher": 0.2, "net_spin_moment_mu_B": 0, "new_bonds_angstrom": {"Hf15–O268": 2.13, "Hf25–O268": 2.23, "O84–O268": 1.48}}, {"eV_higher": 0.36, "net_spin_moment_mu_B": 0, "new_bonds_angstrom": {"Hf15–O268": 2.62, "Hf20–O268": 2.26, "Hf29–O268": 2.13, "O51–O268": 1.48}}, {"eV_higher": 0.88, "net_spin_moment_mu_B": 0, "new_bonds_angstrom": {"Hf20–O268": 2.13, "Hf21–O268": 2.06, "Hf24–O51": 2.18, "Hf29–O268": 2.05, "O51–O65": 1.47}, "broken_bonds_angstrom": {"Hf20–O65": 3.2, "Hf21–O51": 3.26, "Hf29–O51": 3.34, "Hf30–O71": 2.96}}, {"eV_higher": 1.06, "net_spin_moment_mu_B": 0, "new_bonds_angstrom": {"Hf15–O268": 2.09, "Hf21–O268": 2.19, "O75–O268": 1.45}, "broken_bonds_angstrom": {"Hf21–O75": 3.0}}]}}, {"charge": "−1", "formation_energy_eV": {"HSE06": 3.7, "HISS": 4.26, "r²SCAN": 2.5}, "in_HSE06": {"net_spin_moment_mu_B": 1, "atoms": [{"atom": "O268", "bonds_angstrom": {"Hf29": 2.048, "Hf25": 2.05, "Hf35": 2.105}, "bond_angles_degrees": [104.5, 109.6, 145.9], "iao_charge": -0.74}, {"atom": "O55", "bonds_angstrom": {"Hf14": 2.163, "Hf19": 2.192, "Hf28": 2.206}, "bond_angles_degrees": [101.3, 107.8, 147.2], "iao_charge": -0.58, "iao_charge_in_the_clean_stack": -0.76}, {"atom": "O56", "bonds_angstrom": {"Hf28": 2.087, "Hf25": 2.087, "Hf19": 2.211}, "bond_angles_degrees": [104.5, 104.6, 141.8], "iao_charge": -0.6, "iao_charge_in_the_clean_stack": -0.76}, {"atom": "Hf5", "bonds_angstrom": {"O212": 1.992, "O128": 2.046, "O112": 2.067, "O95": 2.207, "O110": 2.218, "O223": 2.244, "O251": 2.283}, "iao_charge": 1.57, "iao_charge_in_the_clean_stack": 1.58}, {"atom": "O239", "bonds_angstrom": {"Si187": 1.638, "Si159": 1.641}, "bond_angles_degrees": [129.1], "iao_charge": -0.91, "iao_charge_in_the_clean_stack": -0.89}, {"atom": "Hf8", "bonds_angstrom": {"O143": 1.987, "O126": 2.021, "O113": 2.067, "O234": 2.133, "O102": 2.194, "O95": 2.477}, "iao_charge": 1.61, "iao_charge_in_the_clean_stack": 1.6}, {"atom": "O212", "bonds_angstrom": {"Si187": 1.622, "Hf5": 1.992}, "bond_angles_degrees": [122.3], "iao_charge": -0.87, "iao_charge_in_the_clean_stack": -0.87}, {"atom": "Hf25", "bonds_angstrom": {"O268": 2.05, "O56": 2.087, "O63": 2.101, "O84": 2.135, "O68": 2.16, "O71": 2.194, "O78": 2.207}, "iao_charge": 1.53, "iao_charge_in_the_clean_stack": 1.56}], "new_bonds_angstrom": {"Hf5–O95": 2.21, "Hf14–O55": 2.16, "Hf19–O56": 2.21, "Hf25–O268": 2.05, "Hf28–O56": 2.09, "Hf29–O268": 2.05, "Hf35–O268": 2.1}, "broken_bonds_angstrom": {"Hf5–O239": 3.39, "Hf8–O212": 3.01, "Hf25–O55": 3.39, "Hf29–O56": 3.71, "Hf35–O56": 4.4}, "largest_move_of_a_host_atom_angstrom": {"within 5 Å": 2.58, "beyond": 0.89}, "hirshfeld_spins": {"O55": 0.51, "O56": 0.4}, "hyperfine_couplings_MHz": [{"atom": "O55", "isotope": "O-17", "isotropic": -63.3, "principal_values": [-244.9, 27.2, 27.7]}, {"atom": "O56", "isotope": "O-17", "isotropic": -58.2, "principal_values": [-201.1, 12.9, 13.5]}, {"atom": "O87", "isotope": "O-17", "isotropic": -6.8, "principal_values": [-19.4, -0.5, -0.4]}, {"atom": "O268", "isotope": "O-17", "isotropic": -5.6, "principal_values": [-12.4, -2.3, -2.0]}], "localised_orbitals": [{"eV": 3.26, "spin": "down", "filling": 0.0, "share_on_the_near_atoms": 0.4, "largest_shares": {"O55": 0.45, "O56": 0.34}}], "included_correction_for_periodic_images_eV": 0.01, "near_atoms_angstrom": {"O268": [-0.09, -0.09, -0.03], "Hf25": [-0.53, 1.78, -0.74], "Hf29": [0.96, -1.82, -0.34], "Hf35": [-1.07, -0.39, 1.81], "O78": [-1.94, 1.36, 0.9], "O56": [1.55, 1.79, -0.96], "O81": [-0.14, -2.19, 1.45], "O97": [0.67, 0.36, 2.57], "O84": [-0.11, 0.83, -2.6], "O51": [-0.77, -2.55, -1.14], "O79": [2.62, -0.94, 0.84], "O69": [2.22, -0.76, -1.75], "O62": [-2.75, -1.21, 0.59], "O63": [-2.38, 1.52, -1.7], "O68": [-0.38, 3.42, 0.67], "Hf38": [2.67, 0.7, 2.17], "O85": [2.28, 2.55, 1.46], "Hf19": [1.88, 1.19, -3.07], "O71": [-0.7, 3.63, -1.92], "Hf28": [3.25, 2.89, -0.45], "O55": [2.1, 3.24, -2.31], "O95": [0.95, 2.55, -4.43], "O110": [-2.57, 1.82, -4.27], "O128": [-0.77, 0.34, -5.25], "Hf14": [0.7, 4.5, -3.37], "O112": [-1.15, 3.98, -4.38], "O113": [3.47, 1.64, -4.66], "Hf5": [-0.89, 2.34, -5.62], "Hf8": [2.91, 3.31, -5.75], "O126": [1.68, 4.84, -5.26], "O102": [4.33, 4.1, -4.28], "O212": [0.44, 2.24, -7.1], "O223": [-2.64, 1.71, -6.88], "Si187": [0.63, 0.9, -7.99], "O251": [-1.46, 4.17, -6.87], "O234": [3.16, 1.88, -7.31], "O239": [-0.89, 0.55, -8.49], "Si159": [-2.23, 1.48, -8.45], "O143": [4.32, 4.2, -6.83]}}, "change of HSE06's formation energy in a cell of twice the area, eV": -0.01, "higher_forms_without_the_electronic_search": {"r²SCAN": [{"eV_higher": 0.42, "net_spin_moment_mu_B": 1, "new_bonds_angstrom": {"Hf25–O268": 2.1, "Hf29–O268": 2.09, "Hf35–O268": 2.2, "Hf38–O56": 2.19, "Hf49–O97": 2.26, "Si189–O191": 1.9}, "broken_bonds_angstrom": {"Hf29–O56": 3.31}}, {"eV_higher": 0.81, "net_spin_moment_mu_B": 1, "new_bonds_angstrom": {"Hf15–O268": 2.14, "Hf25–O268": 2.21, "Hf29–O268": 2.28, "Hf38–O56": 2.69, "Hf49–O97": 2.78}}]}}, {"charge": "−2", "formation_energy_eV": {"HSE06": 5.4, "HISS": 6.45, "r²SCAN": 3.53}, "in_HSE06": {"net_spin_moment_mu_B": 0, "atoms": [{"atom": "O268", "bonds_angstrom": {"Hf29": 2.035, "Hf25": 2.057, "Hf35": 2.081}, "bond_angles_degrees": [105.9, 110.1, 142.1], "iao_charge": -0.74}, {"atom": "Hf5", "bonds_angstrom": {"O212": 1.988, "O128": 2.048, "O112": 2.076, "O95": 2.141, "O110": 2.221, "O223": 2.273, "O251": 2.288}, "iao_charge": 1.56, "iao_charge_in_the_clean_stack": 1.58}, {"atom": "O239", "bonds_angstrom": {"Si187": 1.642, "Si159": 1.643}, "bond_angles_degrees": [126.4], "iao_charge": -0.91, "iao_charge_in_the_clean_stack": -0.89}, {"atom": "Hf8", "bonds_angstrom": {"O143": 2.001, "O126": 2.017, "O113": 2.059, "O234": 2.135, "O102": 2.178, "O95": 2.403}, "iao_charge": 1.6, "iao_charge_in_the_clean_stack": 1.6}, {"atom": "O212", "bonds_angstrom": {"Si187": 1.614, "Hf5": 1.988}, "bond_angles_degrees": [123.4], "iao_charge": -0.88, "iao_charge_in_the_clean_stack": -0.87}, {"atom": "Hf25", "bonds_angstrom": {"O56": 2.015, "O268": 2.057, "O84": 2.13, "O63": 2.157, "O68": 2.173, "O71": 2.195, "O78": 2.246}, "iao_charge": 1.53, "iao_charge_in_the_clean_stack": 1.56}, {"atom": "O55", "bonds_angstrom": {"Hf14": 2.015, "Hf19": 2.082, "Hf28": 2.269}, "bond_angles_degrees": [96.4, 112.2, 138.9], "iao_charge": -0.76, "iao_charge_in_the_clean_stack": -0.76}, {"atom": "Hf29", "bonds_angstrom": {"O268": 2.035, "O51": 2.04, "O81": 2.143, "O76": 2.163, "O69": 2.164, "O70": 2.183, "O79": 2.225}, "iao_charge": 1.54, "iao_charge_in_the_clean_stack": 1.54}], "new_bonds_angstrom": {"Hf5–O95": 2.14, "Hf14–O55": 2.02, "Hf19–O56": 2.26, "Hf25–O268": 2.06, "Hf28–O56": 2.02, "Hf29–O268": 2.03, "Hf35–O268": 2.08}, "broken_bonds_angstrom": {"Hf5–O239": 3.45, "Hf8–O212": 3.18, "Hf25–O55": 3.52, "Hf29–O56": 3.57, "Hf35–O56": 4.27}, "largest_move_of_a_host_atom_angstrom": {"within 5 Å": 2.46, "beyond": 0.99}, "included_correction_for_periodic_images_eV": 0.06, "near_atoms_angstrom": {"O268": [-0.19, -0.16, -0.06], "Hf25": [-0.45, 1.77, -0.72], "Hf29": [0.96, -1.81, -0.35], "Hf35": [-1.08, -0.4, 1.8], "O56": [1.56, 1.67, -0.84], "O78": [-1.93, 1.36, 0.91], "O81": [-0.12, -2.18, 1.47], "O97": [0.66, 0.4, 2.52], "O84": [-0.09, 0.87, -2.62], "O79": [2.62, -0.93, 0.83], "O51": [-0.76, -2.59, -1.12], "O69": [2.22, -0.77, -1.76], "O62": [-2.76, -1.22, 0.6], "O63": [-2.35, 1.52, -1.7], "Hf38": [2.67, 0.73, 2.14], "O68": [-0.37, 3.42, 0.69], "Hf19": [1.88, 1.24, -3.04], "O85": [2.34, 2.6, 1.49], "O76": [1.51, -3.21, -1.91], "O70": [1.86, -3.51, 0.69], "O71": [-0.66, 3.62, -1.89], "Hf28": [3.16, 2.86, -0.53], "O55": [2.19, 3.24, -2.55], "O95": [0.98, 2.49, -4.56], "O110": [-2.56, 1.82, -4.27], "O128": [-0.78, 0.32, -5.25], "Hf14": [0.79, 4.45, -3.35], "O112": [-1.1, 3.97, -4.36], "O113": [3.54, 1.62, -4.67], "Hf5": [-0.87, 2.34, -5.62], "Hf8": [2.93, 3.3, -5.7], "O126": [1.72, 4.84, -5.24], "O102": [4.37, 4.12, -4.28], "O212": [0.34, 2.23, -7.19], "O223": [-2.65, 1.69, -6.89], "Si187": [0.59, 0.87, -8.03], "O234": [3.11, 1.89, -7.29], "O251": [-1.47, 4.17, -6.85], "O239": [-0.92, 0.5, -8.55], "Si159": [-2.24, 1.47, -8.45], "O143": [4.33, 4.19, -6.83]}}, "change of HSE06's formation energy in a cell of twice the area, eV": 0.04, "higher_forms_without_the_electronic_search": {"r²SCAN": [{"eV_higher": 0.53, "net_spin_moment_mu_B": 0, "new_bonds_angstrom": {"Hf25–O268": 2.03, "Hf29–O268": 2.03, "Hf35–O268": 2.23, "Hf38–O56": 2.03, "Hf49–O97": 2.16, "Si189–O191": 1.84}, "broken_bonds_angstrom": {"Hf29–O56": 3.43}}, {"eV_higher": 0.95, "net_spin_moment_mu_B": 0, "new_bonds_angstrom": {"Hf1–O100": 2.14, "Hf15–O268": 2.04, "Hf20–O268": 2.08, "Hf29–O268": 2.29}, "broken_bonds_angstrom": {"Hf1–O258": 3.32}}]}}], "to_add_to_HSE06's_formation_energies_eV": {"with O from monoclinic HfO₂ that is in equilibrium with the element Hf": 5.45}, "agreement_of_the_functionals": {"formation_energies_of_one_sign": "4 of 5"}, "run_times": ["r²SCAN relaxation in our DFT code, 24 runs (267 to 268 atoms): 128 to 1,245 s each on 16 vCPUs (AMD EPYC, AMD EPYC 9755, Intel Xeon, Intel Xeon 6975P-C).", "search of the defect's forms with the learned potential PET-MAD, 2 runs (268 atoms): 276 to 491 s each on 16 vCPUs (AMD EPYC, Intel Xeon).", "r²SCAN single point with a search for lower states in our DFT code, 6 runs (267 to 268 atoms): 174 to 393 s each on 32 vCPUs (AMD EPYC, AMD EPYC 9755, Intel Xeon).", "r²SCAN rough single points on the proposed forms in our DFT code, 8 runs (268 atoms): 169 to 501 s each on 16 vCPUs (AMD EPYC, Intel Xeon).", "relaxations with a learned potential, and not DFT, 10 runs (268 atoms): 8 to 14 s each on one shared H100.", "r²SCAN relaxation in our DFT code, 17 runs (267 to 268 atoms): 15 to 30 s each on one H100.", "r²SCAN single point with a search for lower states in our DFT code, 3 runs (268 atoms): 18 to 25 s each on one H100.", "HSE06 relaxation in our DFT code (267 atoms): 445 s on 32 vCPUs (AMD EPYC).", "HSE06 single point with a search for lower states in our DFT code (267 atoms): 61 s on one H200.", "HSE06 relaxation in our DFT code, 13 runs (268 to 535 atoms): 23 to 152 s each on one H100.", "HSE06 single point with a search for lower states in our DFT code, 9 runs (268 atoms): 64 to 81 s each on one H100.", "HISS single point with a search for lower states in our DFT code, 5 runs (268 atoms): 80 to 88 s each on one H100.", "HISS single point with a search for lower states in our DFT code (267 atoms): 89 s on one H200.", "TASK single point with a search for lower states in our DFT code, 4 runs (268 atoms): 19 to 20 s each on one H100.", "TASK single point with a search for lower states in our DFT code (267 atoms): 20 s on one H200.", "TASK single point with a search for lower states in our DFT code (268 atoms): 217 s on 32 vCPUs (AMD EPYC)."]}